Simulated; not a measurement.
{"material": "amorphous SiO₂/largely crystalline HfO₂ with an oxide layer of 50% Ca and 50% La", "family": "dipole layers between amorphous silica and largely crystalline hafnia", "design": {"dopant": "Ca", "codopant": "La", "share": 50}, "added_cations_1e14_per_cm2": {"Ca": 3.63, "La": 3.63}, "method": "Learned potentials made this structure. NEP89 quenched the two films, and PET-MAD relaxed them, and then, with every mass set to 25 u, melted the middle of the stack at 5000 K, held it at 3200 K for 4.5 ps, cooled it to 1400 K in 9 ps and then to 100 K, and relaxed it. r²SCAN at 500 eV (PAW, Γ point, dipole correction) then relaxed it for up to 12 steps, towards 0.12 eV/Å. Atoms tagged 0 stayed where the potentials put them, and those tagged 2 moved as one body. The undoped stacks' and crystalline oxides' values were calculated beforehand in the DFT code, with the same PAW files. A threshold shift is the vacuum step of a blank, which is the same stack with a layer of HfO₂, less this stack's.", "check_against_measurements": "This method missed its check: for six elements, differences between mean shifts were 0.32 V off, where 0.25 was allowed and predicting no change gives 0.44. That supports a large change's direction, and not its size. The other quantities are unchecked. No measured shift was compared for Ca.", "limits": "There is no silicon channel, gate metal or fixed charge, and the layer was put at the interface by hand. The potentials have no explicit long-range electrostatics. PET-MAD's energies favour large dipoles more than r²SCAN's do, so it probably exaggerates differences between layers. The slab's free faces can set its gap. The melt's height is fixed by an assumed volume for each oxide, which the added thickness mostly repeats.", "note": "This is one small glass. Its step scatters from glass to glass by 0.6 to 1.2 V, depending on the layer, so only the mean of many is a prediction. A state's shares are as the DFT code divides it among the atoms, and another division would give other shares.", "zero_of_the_shifts": "The blank only adds HfO₂ to HfO₂, which should shift nothing, yet its vacuum step lies 0.26 ± 0.05 V from that of the stack with no layer, for an unknown cause. So the zero of these shifts is unsure by about that much, and those from the blank were mostly more negative than the measured ones.", "threshold_shift_of_all_cells_V": {"mean": -0.722, "standard_error": 0.076, "cells": 127, "mean_from_the_stack_with_no_layer": -0.454}, "r2SCAN": {"vacuum_step_hafnia_less_silica_eV": -1.241, "slab_gap_eV": 4.069, "highest_filled_state_shares": {"O": 0.95, "Si": 0.03, "Hf": 0.0, "La": 0.0, "Ca": 0.02}, "lowest_empty_state_shares": {"O": 0.41, "Si": 0.0, "Hf": 0.57, "La": 0.01, "Ca": 0.01}, "threshold_shift_V": -0.614, "largest_force_left_eV_per_angstrom": 0.061, "dopants": {"Ca": {"effective_coordination_number": 3.87, "oxygen_bond_angstrom": 2.306, "share_of_its_oxygens_on_Si": 0.69, "share_of_its_oxygens_on_Hf": 0.38}, "La": {"effective_coordination_number": 5.93, "oxygen_bond_angstrom": 2.427, "share_of_its_oxygens_on_Si": 0.26, "share_of_its_oxygens_on_Hf": 0.79}}, "Si_O_Si_bridges": 42, "oxygens_on_one_Si": 12, "O_O_bonds": 0}, "structure_from_the_learned_potentials": {"cell_angstrom": [10.5, 10.5, 29.0], "elements": "O O O O O O O O O O Si O O Si O Si O Si Si Si O O Si O Si Si O O O O O O O O O Si Si Si Si O O O O Si Si Si Si O O O O O O Si O Si Si Si O Si Si O O O Si O O O O O O O Hf O O Hf O O O Hf Hf O Hf O Hf Hf Hf Hf O Hf O O Hf O O O Hf Hf Hf O O O O O O O O O O O O Hf Hf O Hf Hf O O O Hf O O Hf O O O O O Hf O O O O O O Hf O O Hf O O O O Hf O La La O O O O O La Ca La Ca O Ca O O Ca O", "tags": "000000101001100110010111001110000001011111110011010100101011101010111111111211222211112211212122112222211112221211221211111121212122122122112222111111111111111111", "positions_angstrom": [[5.554, 1.892, 6.197], [6.562, 4.452, 5.689], [10.26, 9.547, 7.635], [0.335, 1.472, 8.753], [4.855, 10.169, 7.562], [3.696, 0.195, 5.221], [9.767, 3.669, 11.847], [0.95, 10.071, 5.308], [3.294, 9.412, 14.106], [6.982, 8.707, 7.663], [5.445, 3.518, 6.491], [2.442, 8.093, 16.322], [9.746, 0.763, 12.338], [2.313, 3.588, 6.125], [0.058, 5.784, 7.9], [3.385, 7.567, 9.543], [1.398, 4.744, 10.046], [0.138, 5.9, 6.286], [1.889, 1.726, 8.357], [1.985, 9.058, 15.093], [4.656, 7.613, 8.467], [2.158, 6.922, 8.773], [0.14, 6.686, 14.326], [7.909, 3.751, 9.76], [2.177, 0.62, 5.681], [10.296, 10.442, 8.963], [7.247, 4.534, 12.163], [2.992, 1.595, 13.632], [7.631, 2.101, 11.954], [8.821, 9.131, 5.604], [3.919, 3.954, 6.034], [5.776, 3.847, 8.081], [0.394, 7.495, 5.936], [2.238, 0.575, 7.29], [6.264, 9.827, 5.421], [8.478, 1.331, 13.224], [7.304, 8.705, 6.049], [3.848, 10.48, 10.143], [0.893, 5.995, 9.255], [1.111, 5.554, 14.983], [8.807, 10.462, 9.565], [6.311, 5.748, 10.018], [3.062, 9.138, 9.789], [4.083, 6.095, 12.36], [7.601, 5.665, 6.131], [6.919, 4.729, 8.885], [0.162, 10.074, 11.746], [4.032, 0.189, 11.753], [7.612, 5.646, 7.754], [3.612, 6.884, 10.998], [9.173, 5.46, 5.685], [1.526, 10.145, 12.563], [2.057, 3.175, 7.672], [10.387, 9.056, 6.092], [0.706, 9.973, 10.234], [5.102, 0.3, 6.077], [6.836, 5.969, 11.541], [5.566, 8.991, 8.427], [3.92, 4.492, 12.246], [2.992, 0.098, 13.01], [8.292, 3.505, 11.352], [7.103, 7.134, 5.594], [8.113, 6.957, 11.568], [1.957, 2.213, 5.259], [9.727, 7.206, 11.573], [1.336, 4.87, 5.775], [5.477, 9.881, 9.856], [9.727, 8.77, 12.006], [5.679, 6.549, 12.505], [10.377, 6.943, 10.153], [3.065, 1.296, 9.534], [8.774, 2.151, 14.558], [3.109, 5.778, 15.579], [1.256, 2.823, 16.244], [8.484, 7.036, 20.116], [1.39, 7.237, 22.247], [4.86, 6.944, 20.063], [3.333, 6.514, 13.728], [8.389, 5.872, 23.722], [10.14, 4.572, 23.351], [4.892, 1.988, 22.25], [4.892, 5.869, 23.719], [10.151, 5.62, 19.638], [8.393, 1.808, 20.169], [1.322, 2.961, 18.295], [8.532, 8.3, 18.324], [6.638, 9.821, 23.349], [6.642, 4.576, 23.35], [3.581, 3.886, 15.298], [6.593, 0.679, 19.632], [6.638, 8.348, 21.957], [1.256, 7.017, 20.083], [1.389, 1.986, 22.251], [9.987, 1.727, 18.157], [1.388, 8.677, 23.772], [8.388, 0.619, 23.726], [2.772, 1.661, 15.714], [9.992, 0.448, 19.646], [10.138, 9.823, 23.35], [3.14, 3.098, 21.965], [10.14, 3.098, 21.963], [8.386, 8.678, 23.769], [4.893, 3.429, 23.776], [0.714, 8.205, 14.488], [2.932, 1.462, 17.822], [2.865, 6.502, 18.051], [5.132, 10.114, 18.874], [4.886, 0.619, 23.721], [10.14, 8.348, 21.96], [3.14, 8.35, 21.959], [1.318, 4.385, 19.867], [8.389, 7.236, 22.244], [3.241, 5.335, 19.639], [1.608, 0.022, 15.638], [4.889, 7.237, 22.245], [3.141, 4.572, 23.352], [1.392, 1.49, 19.989], [1.39, 5.868, 23.72], [8.152, 9.841, 19.591], [6.693, 5.682, 19.634], [7.19, 4.52, 17.775], [8.431, 4.476, 20.021], [1.382, 7.95, 18.263], [10.077, 6.912, 17.981], [8.39, 3.429, 23.776], [6.997, 1.747, 17.939], [10.137, 5.82, 21.764], [2.679, 9.238, 19.043], [8.39, 1.986, 22.251], [10.092, 4.228, 17.927], [1.389, 3.426, 23.779], [3.132, 0.571, 21.765], [5.087, 4.476, 19.499], [3.14, 5.821, 21.765], [10.135, 0.57, 21.766], [3.318, 0.536, 19.55], [4.889, 8.677, 23.773], [6.637, 0.571, 21.765], [8.47, 3.13, 18.545], [4.893, 1.767, 20.155], [1.386, 0.618, 23.724], [6.641, 5.821, 21.762], [6.642, 3.099, 21.962], [3.138, 9.824, 23.35], [4.868, 1.512, 15.682], [5.264, 3.042, 13.637], [5.151, 3.307, 17.299], [6.364, 4.075, 15.202], [10.424, 9.399, 18.484], [7.662, 9.034, 16.733], [9.198, 6.283, 14.901], [0.094, 6.385, 12.689], [7.092, 6.118, 15.826], [7.469, 10.151, 11.161], [4.7, 8.092, 17.9], [1.406, 4.183, 12.03], [3.015, 4.026, 18.051], [10.0, 3.879, 15.457], [4.866, 6.482, 16.159], [6.834, 7.052, 18.152], [7.128, 0.485, 15.787], [7.402, 0.162, 13.519]]}, "structure_after_r2SCAN": {"cell_angstrom": [10.5, 10.5, 29.0], "elements": "O O O O O O O O O O Si O O Si O Si O Si Si Si O O Si O Si Si O O O O O O O O O Si Si Si Si O O O O Si Si Si Si O O O O O O Si O Si Si Si O Si Si O O O Si O O O O O O O Hf O O Hf O O O Hf Hf O Hf O Hf Hf Hf Hf O Hf O O Hf O O O Hf Hf Hf O O O O O O O O O O O O Hf Hf O Hf Hf O O O Hf O O Hf O O O O O Hf O O O O O O Hf O O Hf O O O O Hf O La La O O O O O La Ca La Ca O Ca O O Ca O", "tags": "000000101001100110010111001110000001011111110011010100101011101010111111111211222211112211212122112222211112221211221211111121212122122122112222111111111111111111", "positions_angstrom": [[5.554, 1.892, 6.197], [6.562, 4.452, 5.689], [10.26, 9.547, 7.635], [0.335, 1.472, 8.753], [4.855, 10.169, 7.562], [3.696, 0.195, 5.221], [9.738, 3.758, 12.038], [0.95, 10.071, 5.308], [3.323, 9.486, 14.008], [6.982, 8.707, 7.663], [5.445, 3.518, 6.491], [2.444, 8.258, 16.204], [9.807, 0.843, 12.307], [2.313, 3.588, 6.125], [0.058, 5.784, 7.9], [3.377, 7.6, 9.531], [1.293, 4.793, 10.107], [0.138, 5.9, 6.286], [1.889, 1.726, 8.357], [1.973, 9.158, 14.947], [4.656, 7.613, 8.467], [2.164, 6.908, 8.781], [0.112, 6.771, 14.218], [7.97, 3.836, 9.787], [2.177, 0.62, 5.681], [10.296, 10.442, 8.963], [7.23, 4.608, 12.153], [2.902, 1.67, 13.404], [7.634, 2.155, 11.892], [8.821, 9.131, 5.604], [3.919, 3.954, 6.034], [5.776, 3.847, 8.081], [0.394, 7.495, 5.936], [2.238, 0.575, 7.29], [6.264, 9.827, 5.421], [8.45, 1.312, 13.109], [7.304, 8.705, 6.049], [3.869, 10.494, 10.078], [0.867, 6.034, 9.259], [1.049, 5.604, 14.847], [8.821, 10.46, 9.589], [6.256, 5.745, 9.996], [3.054, 9.184, 9.688], [4.052, 6.201, 12.381], [7.601, 5.665, 6.131], [6.919, 4.729, 8.885], [0.148, 10.112, 11.696], [4.052, 0.192, 11.681], [7.612, 5.646, 7.754], [3.589, 7.022, 11.03], [9.173, 5.46, 5.685], [1.524, 10.093, 12.499], [2.057, 3.175, 7.672], [10.387, 9.056, 6.092], [0.727, 9.967, 10.203], [5.102, 0.3, 6.077], [6.794, 6.021, 11.501], [5.566, 8.991, 8.427], [3.931, 4.605, 12.148], [2.973, 0.134, 12.892], [8.312, 3.58, 11.392], [7.103, 7.134, 5.594], [8.071, 7.026, 11.464], [1.957, 2.213, 5.259], [9.694, 7.282, 11.485], [1.336, 4.87, 5.775], [5.494, 9.868, 9.843], [9.658, 8.841, 11.944], [5.674, 6.644, 12.486], [10.337, 7.05, 10.061], [3.087, 1.33, 9.508], [8.628, 2.094, 14.49], [2.981, 5.689, 15.665], [1.148, 2.925, 15.952], [8.448, 7.182, 19.857], [1.356, 7.388, 21.991], [4.827, 7.082, 19.819], [3.302, 6.548, 13.752], [8.355, 6.022, 23.467], [10.106, 4.723, 23.096], [4.858, 2.139, 21.994], [4.858, 6.02, 23.463], [10.113, 5.781, 19.38], [8.352, 1.969, 19.912], [1.266, 3.136, 17.988], [8.493, 8.447, 18.08], [6.604, 9.972, 23.093], [6.608, 4.726, 23.094], [3.525, 3.873, 15.044], [6.554, 0.829, 19.369], [6.604, 8.499, 21.701], [1.212, 7.171, 19.854], [1.355, 2.137, 21.995], [9.958, 1.902, 17.908], [1.354, 8.828, 23.516], [8.354, 0.77, 23.47], [2.726, 1.804, 15.474], [9.952, 0.628, 19.396], [10.104, 9.974, 23.094], [3.106, 3.249, 21.709], [10.106, 3.249, 21.708], [8.352, 8.829, 23.513], [4.859, 3.579, 23.52], [0.684, 8.282, 14.411], [2.922, 1.736, 17.599], [2.811, 6.723, 17.89], [5.079, 10.312, 18.567], [4.852, 0.77, 23.466], [10.106, 8.499, 21.704], [3.106, 8.5, 21.704], [1.317, 4.526, 19.58], [8.355, 7.387, 21.988], [3.186, 5.509, 19.398], [1.585, 0.135, 15.446], [4.855, 7.388, 21.989], [3.107, 4.723, 23.096], [1.353, 1.665, 19.73], [1.356, 6.018, 23.464], [8.103, 9.999, 19.324], [6.631, 5.808, 19.377], [7.129, 4.67, 17.561], [8.394, 4.626, 19.781], [1.336, 8.164, 18.061], [10.062, 7.082, 17.749], [8.356, 3.58, 23.52], [6.972, 1.894, 17.689], [10.103, 5.97, 21.508], [2.632, 9.438, 18.858], [8.356, 2.137, 21.995], [10.041, 4.402, 17.677], [1.355, 3.577, 23.523], [3.098, 0.721, 21.509], [4.981, 4.618, 19.219], [3.106, 5.972, 21.509], [10.101, 0.721, 21.51], [3.278, 0.729, 19.307], [4.855, 8.828, 23.517], [6.603, 0.722, 21.509], [8.43, 3.296, 18.293], [4.87, 1.928, 19.908], [1.352, 0.769, 23.468], [6.607, 5.971, 21.506], [6.608, 3.25, 21.706], [3.104, 9.975, 23.094], [4.835, 1.585, 15.431], [5.245, 3.085, 13.428], [5.127, 3.44, 17.023], [6.351, 4.164, 14.993], [10.367, 9.577, 18.253], [7.574, 9.109, 16.49], [9.144, 6.384, 14.73], [0.095, 6.487, 12.58], [6.995, 6.254, 15.579], [7.482, 9.908, 11.136], [4.663, 8.235, 17.671], [1.445, 4.289, 12.105], [2.874, 4.37, 17.543], [9.856, 3.913, 15.102], [4.78, 6.35, 16.14], [6.801, 7.193, 17.928], [7.048, 0.565, 15.591], [7.418, 0.092, 13.33]]}, "run_times": ["melt and quench of 2 cells with the learned potential PET-MAD, 64 runs (162 atoms): 2,109 to 5,651 s each on 4 vCPUs (AMD EPYC, Intel Xeon).", "r²SCAN relaxation, 128 runs (162 atoms): 99 to 1,797 s each on 16 vCPUs (AMD EPYC, Intel Xeon).", "HSE06 single point, 4 runs (162 atoms): 420 to 709 s each on 16 vCPUs (AMD EPYC)."]}